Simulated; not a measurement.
{"formula": "RaPdO2", "space_group": "Cmcm", "property": "refractive index and optical absorption", "method": {"name": "r²SCAN by independent particles, moved to HSE06's gap, without excitons, local fields, phonons or spin–orbit coupling", "program": "dft", "known_error": "In our tests on 54 crystals with direct gaps over 1.2 eV, it missed the refractive index measured below the gap by 3% on average, while Abbe numbers were about a quarter too high, and absorption near the edge was often only half the measured."}, "notes": ["The onsets share the error of HSE06's gap. We have no test on such crystals, and in our tests on nine compounds of Pd, Pt or Ir without moments, none an oxide, fluoride or chloride, HSE06 missed the measured gap by 0.3 eV on average, either way.", "The remaining notes are on the crystal's structure and ground state.", "Nearly all the compounds of Ra from which the hull is built are copies of like elements' compounds, so a missing competing phase is likelier than usual."], "caution": "The crystal's structure or ground state is in some doubt; see the notes after the results.", "values": {"refractive_index_at_long_wavelengths": 2.19, "electronic_permittivity": 4.8, "refractive_index_at_589_nm": 2.31, "refractive_index_at_589_nm_by_polarisation": {"along a": 2.26, "along b": 2.12, "along c": 2.53}, "birefringence_at_long_wavelengths": 0.291, "birefringence_at_589_nm": 0.407, "abbe_number": null, "onset_of_direct_absorption_at_1_per_μm_eV": 2.71, "onset_above_band_gap_eV": 0.35, "onset_of_direct_absorption_at_10_per_μm_eV": 3.88, "direct_absorption_at_589_nm_per_μm": 0, "efficiency_of_an_ideal_solar_cell_0.5_μm_thick_by_direct_absorption_percent": 8.9}, "structure": {"cell": {"a": 5.95, "b": 9.453, "c": 5.306}, "sites": [["Ra", "4c", 0, 0.3458, 0.25], ["Pd", "4a", 0, 0, 0], ["O", "8g", 0.2267, 0.083, 0.25]], "relaxed_in": "r²SCAN", "starting_structure": "a guess, made by putting other elements into another crystal's structure, with its cell estimated from like compounds, by learned potentials and a fit to DFT's volumes"}, "ground_state": {"method": "r²SCAN", "program": "dft", "energy_above_hull_meV_per_atom": 0, "magnetic_order": "none"}, "notes_on_the_results": {"notes": ["Every transition is moved up by 1.24 eV, which makes the least direct gap 2.50 eV, as in HSE06. The band gap in HSE06 is 2.36 eV, and without phonons nothing is absorbed between the two.", "The transition across r²SCAN's least direct gap, at Γ, is forbidden or nearly so: its Kane energy 2|p|²/m is under 0.01 eV. The first transition at that point whose mean Kane energy is 1 eV or more lies 2.64 eV higher.", "Some polarisation reaches 1 per μm at 2.54 eV, and at 3.22 eV all of them do, a spread of 0.68 eV. By axis, it is first reached at 3.14 eV along a, 3.22 eV along b and 2.54 eV along c.", "Up to 10 eV, the mean ε₂, smoothed by 0.1 eV, has peaks of 3.8 at 4.5 eV, 4.5 at 5.3 eV and 5.6 at 6.5 eV.", "The mean index rises by 0.1401 from 656 to 486 nm, for an Abbe number of 9.3, which doesn't count, since the crystal absorbs at or near those wavelengths.", "Sunlight (AM1.5G) offers 8.1 mA/cm² above the band gap of 2.36 eV, of which a film 500 nm thick on a mirror, with no reflection at its front, absorbs 4.7 by direct transitions. With only the radiative loss of a perfect absorber with that gap, a film's efficiency would be 8.9%.", "The remaining notes are on the crystal's structure and ground state.", "In our tests on compounds of Rh, Ir, Pd, Pt or Au with oxygen or a halogen, so narrow a gap in r²SCAN was typically 45 to 65% narrower than HSE06's, which may itself be too wide."]}, "run_times": {"this_property": ["HSE06 single point with band energies (8 atoms, 5×5×5 k-mesh, bands at 7 k-points): 12 s on 16 vCPUs (AMD EPYC).", "r²SCAN single point with independent-particle optics, 2 runs (8 atoms, 120 k-points): 29 s (1 k-point for the optics, 32 empty bands) and 7.5 min (50 empty bands, k·p interpolation between the k-points) on 4 vCPUs (Intel Xeon).", "Together these used 35 vCPU-minutes."]}}